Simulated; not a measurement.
{"formula": "Cu2Ag3In4", "space_group": "C2/m", "property": "relaxed structure and formation energy", "method": {"name": "r²SCAN", "program": "dft", "known_error": "On alloys and other crystals with few anions or none in our tests, it missed measured formation enthalpies by 0.05 eV per atom and volumes by 1.5% on average. Its competing phases and elements may have used any of our builds. Put on one zero, their energies agreed within 0.13 meV per atom in nine of ten, but about one magnetic run in fifty ended in another state."}, "notes": ["A learned potential took the relaxation's first steps, and DFT finished it. No distortion of lower symmetry was looked for, except any that an order of spins or orbitals brings, so the crystal may be unstable against one.", "The hull is built from a list of measured and predicted phases of these elements, in the same method. Most of those were relaxed by a learned potential and then loosely by DFT, which in a few left the potential's cell as it was.", "In our tests the cohesive energies of 22 transition metals missed by 0.4 eV per atom on average, and a compound carries its elements' errors in proportion.", "The states at the Fermi level are averaged over about 0.1 eV.", "A label such as Ag1 counts that element's sites, in the structure's order.", "The formation energy is relative to fcc Cu, fcc Ag and tetragonal In.", "Our list of phases has no other structure of this formula, so none was compared."], "structure": {"cell": {"a": 13.464, "b": 4.361, "c": 6.835, "beta": 118.07}, "sites": [["Cu", "4i", 0.3767, 0, 0.9816], ["Ag", "2a", 0, 0, 0], ["Ag", "4i", 0.0991, 0, 0.7046], ["In", "4i", 0.2415, 0, 0.1918], ["In", "4i", 0.4258, 0, 0.6418]], "relaxed_in": "r²SCAN", "before_relaxation": {"source": "a calculated one from the Alexandria database", "space_group": "C2/m", "cell": {"a": 13.759, "b": 4.359, "c": 6.933, "beta": 117.3}, "sites": [["Cu", "4i", 0.378, 0, 0.9902], ["Ag", "2a", 0, 0, 0], ["Ag", "4i", 0.099, 0, 0.7025], ["In", "4i", 0.2405, 0, 0.1937], ["In", "4i", 0.4238, 0, 0.6422]]}}, "values": {"formation_energy_eV_per_atom": 0.029, "energy_above_hull_meV_per_atom": 93, "cohesive_energy_eV_per_atom": 2.86, "band_gap_eV": 0.0, "states_at_fermi_level_per_eV_per_atom": 0.29, "unenhanced_sommerfeld_coefficient_mJ_per_K2_per_mol_of_atoms": 0.69, "density_g_per_cm3": 8.53, "volume_Å3_per_atom": 19.67, "magnetic_order": "none", "dimensions_of_bonding": 3, "is_polar": false, "nearest_neighbours_Å": {"Cu–In": 2.63, "Cu–Ag": 2.71, "Ag–Ag": 2.82}, "neighbours": {"Cu": "5 In at 2.63 to 2.80 Å, 5 Ag (2 at 2.71, 2 at 2.97 and 1 at 3.30 Å) and 1 Cu at 3.21 Å", "Ag1": "4 Cu at 2.71 Å, 6 In (2 at 2.88 and 4 at 3.07 Å) and 2 Ag at 2.90 Å", "Ag2": "2 Ag at 2.82 and 2.90 Å, 7 In at 2.90 to 3.12 Å and 3 Cu (2 at 2.97 and 1 at 3.30 Å)", "In1": "3 Cu (2 at 2.63 and 1 at 2.80 Å), 4 Ag (1 at 2.88, 2 at 2.90 and 1 at 2.96 Å) and 1 In at 2.90 Å", "In2": "2 Cu at 2.69 and 2.70 Å, 2 In at 2.90 and 3.37 Å and 6 Ag (4 at 3.07 and 2 at 3.12 Å)"}, "lowest_mixture_of_other_formulas": [{"formula": "Ag3In", "space_group": "Pmmn", "share_of_atoms": 0.444, "formation_energy_eV_per_atom": -0.054, "structure_is_by_analogy": true}, {"formula": "CuIn2", "space_group": "Fm-3m", "share_of_atoms": 0.333, "formation_energy_eV_per_atom": -0.078, "structure_is_by_analogy": true}, {"formula": "CuIn", "space_group": "P6/mmm", "share_of_atoms": 0.222, "formation_energy_eV_per_atom": -0.061, "structure_is_from": "Alexandria"}], "energy_above_that_mixture_meV_per_atom": 93}, "notes_on_the_results": {"notes": ["No lower state came from starting with parallel spins."]}, "run_times": {"relaxation_and_ground_state": ["The learned potential PET-MAD, first guess at the structure, which DFT may not use (9 atoms): 21 s on 4 vCPUs (Intel Xeon).", "r²SCAN single point, 2 runs (9 atoms): 19 s (200 k-points, light settings) and 25 s (60 k-points, spin-polarised) on 4 vCPUs (Intel Xeon).", "r²SCAN single point, 3 runs (9 atoms): from 10 s (200 k-points, spin-polarised, light settings) to 13 s (560 k-points) on 16 vCPUs, summing to 34 s.", "r²SCAN relaxation, 2 runs (9 atoms): 21 s (560 k-points, 6 steps) and 31 s (225 k-points, 10 steps) on 16 vCPUs.", "r²SCAN single point with band energies (9 atoms, 270 k-points, bands at 368 k-points): 12 s on 16 vCPUs (AMD EPYC).", "Together these used 30 vCPU-minutes."]}}